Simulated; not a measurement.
{"formula": "Ni4Sb3Se5", "space_group": "R3", "property": "relaxed structure and formation energy", "method": {"name": "r²SCAN", "program": "dft", "known_error": "On compounds other than oxides and halides in our tests, it missed measured formation enthalpies by 0.06 eV per atom and volumes by 1.6% on average. Its competing phases and elements may have used any of our builds. Put on one zero, their energies agreed within 0.13 meV per atom in nine of ten, but about one magnetic run in fifty ended in another state."}, "notes": ["A learned potential took the relaxation's first steps, and DFT finished it. No distortion of lower symmetry was looked for, except any that an order of spins or orbitals brings, so the crystal may be unstable against one.", "The values with spin–orbit coupling rest on a further run, with no atom moved. All the others leave it out.", "The hull is built from a list of measured and predicted phases of these elements, in the same method. Most of those were relaxed by a learned potential and then loosely by DFT, which in a few left the potential's cell as it was.", "In our tests the cohesive energies of 22 transition metals missed by 0.4 eV per atom on average, and a compound carries its elements' errors in proportion.", "The states at the Fermi level are averaged over about 0.1 eV.", "A label such as Ni1 counts that element's sites, in the structure's order.", "The formation energy is relative to ferromagnetic fcc Ni, rhombohedral Sb and trigonal Se.", "Our list of phases has no other structure of this formula, so none was compared."], "values": {"formation_energy_eV_per_atom": -0.281, "energy_above_hull_meV_per_atom": 42, "cohesive_energy_eV_per_atom": 3.52, "band_gap_eV": 0.0, "states_at_fermi_level_per_eV_per_atom": 0.51, "unenhanced_sommerfeld_coefficient_mJ_per_K2_per_mol_of_atoms": 1.2, "density_g_per_cm3": 7.47, "volume_Å3_per_atom": 18.44, "magnetic_order": "none", "formation_energy_with_spin_orbit_eV_per_atom": -0.278, "band_gap_with_spin_orbit_eV": 0.0, "states_at_fermi_level_with_spin_orbit_per_eV_per_atom": 0.51, "dimensions_of_bonding": 3, "is_polar": true, "nearest_neighbours_Å": {"Ni–Se": 2.44, "Ni–Sb": 2.55}, "neighbours": {"Ni1": "3 Se at 2.46 Å and 3 Sb at 2.55 Å", "Ni2": "4 Se (1 at 2.44, 2 at 2.46 and 1 at 2.49 Å) and 2 Sb at 2.57 Å [NiSe₄, with angles of 85 to 176°]", "Sb": "3 Ni (1 at 2.55 and 2 at 2.57 Å) and 7 Se (1 at 2.67 and 6 at 3.29 to 3.45 Å) [2 more Se at 3.69 to 3.71 Å]", "Se1": "3 Ni at 2.44 Å and 1 Se at 2.93 Å", "Se2": "3 Ni at 2.49 Å, 1 Se at 2.93 Å and 6 Sb (3 at 3.29 and 3 at 3.36 Å)", "Se3": "3 Ni at 2.46 Å and 5 Sb (1 at 2.67 and 4 at 3.29 to 3.45 Å)"}, "shortest_distances_of_other_pairs_Å": {"Sb–Sb": 3.65}, "lowest_mixture_of_other_formulas": [{"formula": "NiSbSe", "space_group": "P2_13", "share_of_atoms": 0.659, "formation_energy_eV_per_atom": -0.31, "structure_is_from": "the Materials Project"}, {"formula": "Ni3Se4", "space_group": "Fd-3m", "share_of_atoms": 0.265, "formation_energy_eV_per_atom": -0.368, "structure_is_from": "the Materials Project"}, {"formula": "Sb2Se3", "space_group": "Pnma", "share_of_atoms": 0.076, "formation_energy_eV_per_atom": -0.287, "structure_is_from": "the Materials Project"}], "energy_above_that_mixture_meV_per_atom": 42}, "structure": {"cell": {"a": 8.456, "c": 10.718}, "sites": [["Ni", "3a", 0, 0, 0], ["Ni", "9b", 0.0046, 0.5112, 0.9889], ["Sb", "9b", 0.0885, 0.4137, 0.5322], ["Se", "3a", 0, 0, 0.3564], ["Se", "3a", 0, 0, 0.6296], ["Se", "9b", 0.0026, 0.7514, 0.1175]], "relaxed_in": "r²SCAN", "before_relaxation": {"source": "a calculated one, made by putting other elements into a structure from the Materials Project or the Crystallography Open Database and relaxing it with the learned potential PET-OMat", "space_group": "R3", "cell": {"a": 8.521, "c": 10.702}, "sites": [["Ni", "3a", 0, 0, 0], ["Ni", "9b", 0.0048, 0.5122, 0.9879], ["Sb", "9b", 0.0891, 0.4136, 0.5318], ["Se", "3a", 0, 0, 0.362], ["Se", "3a", 0, 0, 0.6169], ["Se", "9b", 0.0021, 0.7531, 0.1154]]}}, "notes_on_the_results": {"notes": ["Through its 3 Se, Ni1 shares edges with 6 Sb, and corners with 6 Ni (Ni–Se–Ni 115 to 118°) and 3 Sb. Through its 4 Se, Ni2 shares a face with 1 Sb, edges with 4 Sb, and corners with 8 Ni (Ni–Se–Ni 115 to 120°) and 5 Sb. Through its 7 Se, Sb shares faces with 1 Ni and 4 Sb, edges with 6 Ni and 4 Sb, and corners with 6 Ni and 10 Sb.", "No lower state came from starting with parallel or opposed spins."]}, "run_times": {"relaxation_and_ground_state": ["The learned potential PET-OMat, first guess at the structure, which DFT may not use (12 atoms): 13 s on 4 vCPUs (Intel Xeon).", "r²SCAN single point, 14 runs: from 12 s (12 atoms, 175 k-points, light settings) to 8.7 min (24 atoms, 108 k-points, spin-polarised, light settings) on 4 vCPUs, summing to 18 min.", "r²SCAN relaxation (12 atoms, 196 k-points, 7 steps): 42 s on 4 vCPUs (AMD EPYC 9R45).", "r²SCAN single point with band energies (12 atoms, 250 k-points, bands at 178 k-points): 18 s on 16 vCPUs (AMD EPYC).", "r²SCAN single point with density of states (12 atoms, 108 k-points, 864-point k-mesh for the density of states): 47 s on 4 vCPUs (Intel Xeon).", "r²SCAN+SOC single point with density of states (12 atoms, 108 k-points, 864-point k-mesh for the density of states): 48 s on 16 vCPUs (AMD EPYC).", "Together these used 96 vCPU-minutes."]}}